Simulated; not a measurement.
{"formula": "Ta6PtIn", "space_group": "Pm-3", "property": "electric field gradients and quadrupole couplings", "method": {"name": "r²SCAN", "program": "dft", "known_error": "In our tests on 74 crystals, 83 quadrupole couplings of various elements lay typically 10% from the measured ones, and within 25% four times in five, though small ones can be far off."}, "notes": ["The gradients are for atoms at rest. Vzz is the tensor's principal value of largest size. A coupling is the size of eQVzz/h, for the isotope's tabulated quadrupole moment Q (Stone, IAEA, INDC(NDS)-0833, 2021).", "Spin–orbit coupling is left out, which can move the gradients at and beside Ta, Pt and In. In our tests it moved some heavy elements' by next to nothing, and Bi's in Bi₂Se₃ by over half."], "values": {"sites": {"Ta": {"Vzz_1e21_V_per_m2": -9.46, "asymmetry": 0.44, "Vzz_axis": "along ⟨100⟩", "isotope": "181Ta", "quadrupole_coupling_size_MHz": 725, "highest_NQR_line_MHz": 152}, "Pt": {"Vzz_1e21_V_per_m2": 0.0}, "In": {"Vzz_1e21_V_per_m2": 0.0}}}, "structure": {"cell": {"a": 5.228}, "sites": [["Ta", "6f", 0.2454, 0, 0.5], ["Pt", "1a", 0, 0, 0], ["In", "1b", 0.5, 0.5, 0.5]], "relaxed_in": "r²SCAN", "starting_structure": "a guess, made by putting other elements into a structure that a learned potential had relaxed, and scaling its cell"}, "ground_state": {"method": "r²SCAN", "program": "dft", "energy_above_hull_meV_per_atom": 82, "magnetic_order": "none"}, "notes_on_the_results": {"notes": ["By Löwdin's projections, Ta's d orbitals hold 4.11 electrons, and dxy + dx²−y² − (dxz + dyz)/2 − dz² is +0.17, with z along the axis of Vzz. These counts move charge from anions to cations, so they compare only between sites with like neighbours, and to about 0.03 electron. A positive imbalance makes Vzz more positive, but uneven p orbitals, which aren't counted, often outweigh it."]}, "run_times": {"this_property": ["r²SCAN single point with electric field gradients (8 atoms, 2,662 k-points): 11 s on 16 vCPUs (AMD EPYC).", "r²SCAN single point with electric field gradients (8 atoms, 1,372 k-points): 15 s on 4 vCPUs (AMD EPYC).", "r²SCAN single point (8 atoms, 686 k-points): 12 s on 4 vCPUs (AMD EPYC).", "Together these used 4.7 vCPU-minutes."]}}